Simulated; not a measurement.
{"formula": "La12Co6Au", "space_group": "Im-3", "property": "magnetic moments under pressure", "method": {"name": "r²SCAN, from cells of slightly less and more volume with the shape and atoms relaxed, at 0 K", "program": "dft", "known_error": "In our tests of r²SCAN on three strongly magnetic metals, the net moment's fall with pressure was within 12% of the measured one in two of them, but three times too small in YFe₂, and in 29 crystals whose d ln m/d ln V was 1 or more, another meta-GGA found no magnetic order in half, and typically differed by a factor of two in the rest."}, "notes": ["The values leave out spin–orbit coupling.", "The remaining notes are on the crystal's structure and ground state.", "r²SCAN puts the magnetic metals Cr, Fe and Co too low in energy beside many of their compounds, so one that has been made can seem unstable, most of all where that element is among its competing phases.", "r²SCAN can give a metal moments that are too large, or that the real one lacks, and can choose the wrong order."], "caution": "Some of these results are doubtful; see the notes after them.", "structure": {"cell": {"a": 10.1}, "sites": [["La", "24g", 0, 0.1913, 0.3077], ["Co", "12e", 0.1128, 0, 0.5], ["Au", "2a", 0, 0, 0]], "relaxed_in": "r²SCAN", "starting_structure": "a calculated one from the Alexandria database"}, "values": {"log_moment_slope_with_log_volume": 2.8, "hydrostatic_bulk_modulus_GPa": 38.2}, "ground_state": {"method": "r²SCAN", "program": "dft", "energy_above_hull_meV_per_atom": 80, "magnetic_order": "ferrimagnetic", "kind_of_order_is_decided_in_this_method": false}, "notes_on_the_results": {"notes": ["With 2% less and more volume (steps of 0.02 in ln V), and the shape and atoms relaxed, in the same magnetic order, the pressure changes by +0.80 and −0.73 GPa, which is a bulk modulus of 38.2 GPa.", "The integral of the spin density's size, which is 0.46 μB per atom, changes by −5.59% when squeezed and by +5.61% when stretched, so d ln m/d ln V is 2.80. The net moment changes by +0.003 and −0.010 μB per formula unit.", "Its elastic constants didn't settle whether the structure is mechanically stable, and these results are for it with its symmetry kept.", "The remaining notes are on the crystal's structure and ground state.", "The magnetic order is undecided, since the lowest states are too close to rank with confidence.", "A non-collinear magnetic order, of which none was calculated, is likely to be lower."]}, "run_times": {"this_property": ["r²SCAN relaxation in a fixed cell, 6 runs (19 atoms, 6×6×6 k-mesh, spin-polarised): from 2.4 min (2 steps) to 6.2 min (4 steps) on 16 vCPUs, summing to 23 min."]}}